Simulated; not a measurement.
{"property": "formation energy and charge levels of a defect in a 2D semiconductor or insulator", "host": "monolayer SnSe (puckered)", "formula": "SnSe", "defect": "an adatom of Y", "symbol": "Y_ad", "series": ["Adatoms on monolayer SnSe, with what is put in changing", "Monolayers with Y as an adatom, with the host changing"], "method": "Plane-wave PAW DFT in our DFT code, on a free-standing monolayer that repeats only in its plane, with no symmetry and no vibrations. r²SCAN+rVV10 made 123 rough relaxations in a cell of 48 sites at one k-point, from different sites, remade bonds, random moves and net spins, and from the lowest neutral shapes among 120 relaxations in a learned potential. The search had no starts from the learned potential PET-MAD. In 3,051 other cases its starts gave a neutral form over 0.1 eV (4% of a typical gap) below the other first starts' in 1.0%, and such a form of another defect in 2.4%. That test covered only neutral states. r²SCAN+rVV10 relaxed the lowest few at each charge in the main cell of 100 sites at Γ, and HSE06, which has no dispersion here, relaxed the lowest few of those, and each charge's shape at the next. r²SCAN+rVV10 also tried HSE06's lowest. rev-vdW-DF2 relaxed only r²SCAN+rVV10's lowest, or failing that HSE06's. Each of these three functionals has its own lattice, which is held. Forces were brought under 0.025 eV/Å. The charges from −2 to +2 were tried. The screened hybrid is a single point on HSE06's structure. It is r²SCAN with a share of exact exchange that follows the sheet's calculated screening, from 7% at short range to 100% at long range. Spin–orbit coupling is only in the values that name it, which are single points with any moment along the normal. Each listed charge's lowest state in the main cell was tested by our DFT code's search for lower electronic states. A charged cell is corrected to a lone defect by our own form of the dielectric-slab correction (after Komsa and others, Phys. Rev. X 4, 031044), with r²SCAN+rVV10's static polarisabilities and the far atoms' potentials.", "lab_check_and_known_error": "This kind missed its lab check for levels, sites and ionisation energies, and passed it for the type of doping. The levels were measured by tunnelling in Mo and W dichalcogenides on substrates, while these sheets are free, and are themselves uncertain by 0.1 to 0.35 eV. With spin–orbit shifts added, HSE06's one-electron levels missed 21 measured depths by 0.30 eV on average (14% of the gap, against a mark of 10%), mostly by being shallower, and ordered 87% of clearly different pairs rightly. Its charge transition levels missed 12 by 0.29 eV (15%), the screened hybrid's by 0.27 (14%), and both ordered only 55% rightly. HSE06 had the measured type of doping in 24 of 26 cases, and the site, shape or spin in 10 of 14, some of them measured on thicker crystals, and two hosts' ionisation energies missed by 3% on average. Before doubtful measurements were set aside those were 25 of 29, 10 of 15 and, for three hosts, 6%. No formation energy was checked against a measurement. In r²SCAN+rVV10, and mostly in Mo and W dichalcogenides, a cell about twice as large moved formation energies and levels by 0.02 eV on average (under 1% of the mean energy or gap), though a shallow carrier's can move by 0.2. In that functional VASP repeated 49 formation energies to 0.02 eV on average (0.7% of their mean size), and 99 levels to under 0.01 eV (0.3% of the gap). In 59 cases from across this kind, a search with three times the starts found an HSE06 state that was over 0.1 eV lower (4% of a typical gap) at 10 of 195 charges, by up to 0.85 eV, though at none in a Mo or W dichalcogenide.", "definitions": "A defect counts as named while its guests stay near their sites and no other atom leaves its own by most of a bond. Other defects of the same atoms, such as swaps, weren't searched in full. Charge transition levels are thermodynamic, between the lowest shapes and spins found at each charge, and include the weakly screened energy of charging a sheet in vacuum. Of the band gaps, only the screened hybrid's and G₀W₀'s have that energy too, so a level just beyond another method's edge (a negative depth) can be inside a free sheet's gap. The screened hybrid's depths can be a few tenths of an eV too large, as its gap is mostly wider than G₀W₀'s and lacks spin–orbit coupling. A substrate or a dielectric would narrow the gap, and make donors and acceptors shallower. A carrier spreads over the cell if its mean weight on the outer half of the atoms is over 60% of that on all. A charge that is only such a carrier isn't counted, and a method that doesn't hold a charge has no value for its levels. A defect that is positive at mid-gap acts as a donor, and one that is negative as an acceptor, while a neutral one may still be a deep trap. There two charges are given where a level lies within 0.1 eV, and a neutral defect's spread carrier counts as given up. The screening length is 2π times the in-plane polarisability. One-electron levels are Kohn–Sham eigenvalues above that method's valence band, aligned by the far atoms with no charge correction. They're among the ten bands on either side of the last filled one, less those that spread over the cell. Without spin or spin–orbit coupling each holds two electrons. HSE06's solid reservoirs have r²SCAN+rVV10's cells, which are scaled to its own minimum unless they hold layers, chains or molecules. In a limit that is rich in one of the host's elements, the monolayer sets the other's, and no further compound is considered. A method in which the monolayer is unstable against its elements has no such limits. Heights count from the bent sheet, and nearest atoms are in Å from the defect's middle, with z along the normal. Moments are Hirshfeld's. A small v is a vacancy.", "notes": ["In HSE06 and r²SCAN+rVV10 neutral Y_ad is metastable, since the same atoms are lower as another defect, which is described at the end. No barrier between them was calculated, and no other neutral value is of that form.", "Y_ad(+1) bends or strains the whole cell, so its energy depends on the cell's size.", "Y_ad(-1) was 1.33 eV lower, in r²SCAN+rVV10's search, in a cell that had distorted as a whole, which isn't counted.", "Y_ad(-1) bends or strains the whole cell, so its energy depends on the cell's size.", "At the charge +1 the atoms ended as another defect than HSE06's, or didn't settle, in rev-vdW-DF2, so those values are left out.", "At the charge 0 the atoms ended as another defect than HSE06's, or didn't settle, in rev-vdW-DF2, so those values are left out.", "At the charge -1 the atoms ended as another defect than HSE06's, or didn't settle, in rev-vdW-DF2, so those values are left out.", "In r²SCAN+rVV10 the level to the charge -2 lies well inside the conduction band, and isn't listed.", "The charge +3 wasn't tried, and may be stable too.", "In HSE06 the charge +2 is stable over less than 0.15 eV, which is within the method's error."], "host_values": {"lattice_constants_Å": {"HSE06": [4.196, 4.51], "r²SCAN+rVV10": [4.168, 4.492], "rev-vdW-DF2": [4.267, 4.393]}, "bonds_in_HSE06_Å": {"Sn–Se": [2.69, 2.82]}, "band_gap_eV": {"HSE06": 1.6, "screened hybrid": 2.19, "r²SCAN+rVV10": 1.39, "rev-vdW-DF2": 1.01, "r²SCAN+rVV10 with spin–orbit coupling": 1.3, "G₀W₀ from r²SCAN, on HSE06's structure": 2.22}, "valence_band_from_the_vacuum_eV": {"HSE06": -4.77, "screened hybrid": -5.08, "r²SCAN+rVV10": -4.65, "rev-vdW-DF2": -4.53, "r²SCAN+rVV10 with spin–orbit coupling": -4.64}, "static_screening_length_in_r²SCAN+rVV10_Å": 116.7, "carriers_trapped_by_the_perfect_sheet": {"about": "In the same cells and methods, the sheet with no defect was searched for a pair of holes or of electrons that traps itself, from joined atoms and broken bonds, and in HSE06 for a single carrier, from a few distortions. A positive depth means that they are lower trapped than in the band, and a negative one that the state is metastable. No barrier to trapping was calculated, and none of this was checked against a measurement.", "states": [{"carriers": "two electrons", "structure_in_HSE06": "Of the host's atoms, these have drawn together: Se–Sn from 3.37 to 2.87 Å, Se–Sn from 3.37 to 2.95 Å and Sn–Sn from 4.20 to 3.13 Å. Of the host's atoms, these have drawn apart: Se–Sn from 2.82 to 3.43 Å (×2). The sheet bends by 0.4 Å across the cell.", "transition": "(0/-2)", "below_the_conduction_band_eV": {"HSE06": -0.22, "screened hybrid": 0.1, "r²SCAN+rVV10": -0.31}}]}, "formation_energy_eV_per_formula_unit": {"HSE06": -0.79, "r²SCAN+rVV10": -0.65, "rev-vdW-DF2": -0.69}}, "formation_energy_when_neutral_eV": {"caution": "Some of these results are doubtful; see the notes after them.", "from hcp Y": {"HSE06": 0.77, "r²SCAN+rVV10": 0.87}, "notes_on_the_results": {"caution": ["In HSE06 the neutral adatom has moved one of the sheet's atoms 1.4 Å off its site, so this isn't a plain adatom's value. At the charge 0 the same atoms were 2.4 eV lower as another defect, in HSE06, which isn't counted. The defect bends or strains the whole cell, so its energies depend on the cell's size, and a substrate would change them."]}}, "energy_released_as_the_free_neutral_atom_joins_the_sheet_eV": {"HSE06": 3.18, "r²SCAN+rVV10": 3.44}, "agreement_of_the_methods": "HSE06 and r²SCAN+rVV10 agree on the sign of the formation energy from the elements, and span 0.10 eV, or 11% of the largest. HSE06, screened hybrid and r²SCAN+rVV10 agree on its charge at mid-gap. From the vacuum, the 3 functionals' (+2/+1) levels span 0.08 eV, or 5% of HSE06's gap. From the vacuum, the 3 functionals' (+1/0) levels span 0.08 eV, or 5% of HSE06's gap. From the vacuum, the 3 functionals' (0/-1) levels span 0.05 eV, or 3% of HSE06's gap. From the vacuum, the 3 functionals' (+1/-1) levels span 0.07 eV, or 4% of HSE06's gap.", "states": [{"charge": 2, "method": "HSE06", "net_spin_μB": 1, "structure": "One Y lies 1.24 Å beyond the sheet's outer plane of atoms, bridging two atoms, with 2 Se at 2.67 Å and 2 Sn at 3.12 Å. Of the host's atoms, these have drawn together: Se–Sn from 3.37 to 2.80 Å (×2). Of the host's atoms, these have drawn apart: Se–Sn from 2.82 to 3.68 Å and Se–Sn from 2.82 to 3.69 Å. The sheet bends by 0.2 Å across the cell.", "largest_moments_μB": ["Y 0.41", "Sn 0.18"], "Bader_charges_e": ["Y +1.60"], "charge_correction_eV": 2.04, "nearest_atoms": ["Y 0.00 0.00 2.81", "Se 2.33 0.02 1.51", "Se -2.34 0.03 1.51", "Sn 0.00 2.87 1.61", "Sn -0.01 -2.77 1.38"], "next_states_found": [{"higher_by_eV": {"HSE06": 0.08}, "net_spin_μB": 1, "structure": "One Y lies 1.18 Å beyond the sheet's outer plane of atoms, bridging two atoms, with 2 Se at 2.62 and 2.73 Å and 2 Sn at 3.08 and 3.10 Å. Of the host's atoms, these have drawn together: Se–Sn from 3.37 to 2.73 Å and Se–Sn from 3.37 to 2.93 Å. Of the host's atoms, these have drawn apart: Se–Sn from 2.82 to 3.61 Å and Se–Sn from 2.82 to 3.69 Å. The sheet bends by 0.2 Å across the cell."}]}, {"charge": 1, "method": "HSE06", "net_spin_μB": 0, "structure": "One Y lies 0.28 Å beyond the sheet's outer plane of atoms, in a hollow, with 3 Se at 2.71 (×2) and 2.83 Å and 4 Sn at 2.99, 3.08, 3.26 and 3.79 Å. Of the host's atoms, these have drawn together: Se–Sn from 3.37 to 2.72 Å and Se–Sn from 3.37 to 2.95 Å. Of the host's atoms, these have drawn apart: Se–Sn from 2.82 to 3.51 Å, Se–Sn from 2.82 to 3.69 Å and Se–Sn from 2.82 to 3.96 Å. The sheet bends by 0.6 Å across the cell.", "Bader_charges_e": ["Y +1.72"], "charge_correction_eV": 0.5, "nearest_atoms": ["Y 0.00 0.00 -2.09", "Se -2.70 0.05 -2.15", "Se 2.65 0.40 -1.71", "Se 0.08 -1.73 0.15", "Sn -0.08 2.76 -0.93", "Sn 0.20 -3.07 -2.25", "Sn -1.84 0.45 0.56", "Sn 2.30 -0.08 0.92"], "next_states_found": [{"higher_by_eV": {"HSE06": 0.33}, "net_spin_μB": 2, "structure": "One Sn lies 1.11 Å inwards and 0.45 Å sideways from a site of Sn, with 3 Se at 2.54 and 3.05 (×2) Å and 1 Y at 2.95 Å. From it, that site's other neighbours are 2 Se at 4.07 Å. One Y lies 0.13 Å beyond the sheet's outer plane of atoms, in a hollow, with 3 Se at 2.73 (×2) and 2.80 Å and 4 Sn at 2.95, 3.10 and 3.37 (×2) Å. The sheet bends by 0.7 Å across the cell."}, {"higher_by_eV": {"HSE06": 0.69}, "net_spin_μB": 2, "structure": "One Y lies 1.18 Å beyond the sheet's outer plane of atoms, with 2 Se at 2.71 Å and 2 Sn at 3.09 and 3.11 Å. Of the host's atoms, these have drawn together: Se–Sn from 3.37 to 2.83 Å (×2). Of the host's atoms, these have drawn apart: Se–Sn from 2.82 to 3.75 Å (×2). The sheet bends by 0.3 Å across the cell."}]}, {"charge": 0, "method": "HSE06", "net_spin_μB": 1, "structure": "One Sn lies 1.36 Å inwards and 0.36 Å sideways from a site of Sn, with 2 Se at 2.54 and 3.07 Å, 1 Y at 2.86 Å and 1 Sn at 3.10 Å. From it, that site's other neighbours are 2 Se at 4.00 and 4.11 Å. One Se lies 1.05 Å outwards and 0.64 Å sideways from a site of Se, with 3 Sn at 2.54, 2.82 and 2.84 Å. One Y lies 1.39 Å from the sheet's middle plane, in a hollow, with 3 Se at 2.74 (×2) and 2.84 Å and 4 Sn at 2.86, 3.10, 3.31 and 3.34 Å. Those two sites are 2.70 Å apart. Of the host's atoms, these have drawn together: Se–Sn from 3.37 to 2.91 Å and Se–Sn from 3.37 to 2.94 Å. Of the host's atoms, these have drawn apart: Se–Sn from 2.82 to 3.43 Å. The sheet bends by 0.7 Å across the cell.", "largest_moments_μB": ["Sn 0.24", "Sn 0.20", "Y 0.14", "Se 0.06"], "Bader_charges_e": ["Sn +0.13", "Se -0.84", "Y +1.69"], "nearest_atoms": ["Sn -0.09 0.50 -0.08", "Se 0.07 1.17 2.37", "Y 0.00 -1.83 -1.72", "Se 2.72 -1.83 -1.97", "Se -2.74 -1.97 -1.78", "Sn 2.40 2.67 1.85", "Se 0.05 -3.78 0.33", "Sn -2.31 2.66 1.89", "Sn -1.99 -1.74 0.92", "Se -2.00 2.80 -0.78", "Sn 0.03 -4.90 -2.14", "Sn 2.22 -1.84 0.76", "Se 2.13 2.90 -0.81", "Se 0.02 5.16 1.55", "Se -4.14 0.51 1.26"], "next_states_found": [{"higher_by_eV": {"HSE06": 0.04}, "net_spin_μB": 1, "structure": "One Sn lies 0.59 Å inwards and 0.30 Å sideways from a site of Se, with 1 Se at 2.49 Å, 1 Y at 2.82 Å and 2 Sn at 3.07 and 3.10 Å. From it, that site's other neighbours are 2 Sn at 3.70 and 3.72 Å. One Se lies 1.47 Å outwards and 0.89 Å sideways from a site of Se, with 3 Sn at 2.49 and 2.90 (×2) Å. One Y lies 1.21 Å from the sheet's middle plane, in a hollow, with 3 Se at 2.74 (×2) and 2.81 Å and 4 Sn at 2.82, 3.12 and 3.38 (×2) Å. A site of Sn is empty, and around it Se–Se is 5.43 Å, against 4.20 Å in the perfect sheet. Those two sites are 2.70 Å apart. Of the host's atoms, these have drawn together: Se–Sn from 3.37 to 2.94 Å and Se–Sn from 3.37 to 2.98 Å. The sheet bends by 0.6 Å across the cell."}]}, {"charge": -1, "method": "HSE06", "net_spin_μB": 0, "structure": "One Sn lies 1.03 Å inwards and 0.16 Å sideways from a site of Se, with 1 Se at 2.54 Å, 1 Y at 2.77 Å and 2 Sn at 3.07 Å. From it, that site's other neighbours are 2 Sn at 3.75 Å. One Se lies 1.21 Å outwards and 0.79 Å sideways from a site of Se, with 3 Sn at 2.54 and 2.84 (×2) Å. One Y lies 1.27 Å from the sheet's middle plane, in a hollow, with 3 Se at 2.75 (×2) and 2.85 Å and 4 Sn at 2.77, 3.10 and 3.29 (×2) Å. A site of Sn is empty, and around it Se–Se is 5.47 Å, against 4.20 Å in the perfect sheet. Those two sites are 2.70 Å apart. Of the host's atoms, these have drawn together: Se–Sn from 3.37 to 2.90 Å (×2) and Se–Sn from 3.37 to 2.91 Å (×2). Of the host's atoms, these have drawn apart: Se–Sn from 2.82 to 3.44 Å (×2). The sheet bends by 0.7 Å across the cell.", "Bader_charges_e": ["Sn -0.05", "Se -0.85", "Y +1.65"], "charge_correction_eV": 0.39, "nearest_atoms": ["Sn 0.00 0.24 0.31", "Se 0.00 1.20 2.67", "Y 0.00 -1.88 -1.46", "Se -2.73 -2.11 -1.59", "Se 2.74 -2.10 -1.60", "Sn 2.37 2.62 1.99", "Sn -2.36 2.61 1.99", "Se 0.00 -3.95 0.50", "Sn 2.05 -1.89 1.11", "Sn -2.05 -1.89 1.11", "Sn 0.00 -4.94 -2.00", "Se -2.07 2.76 -0.67", "Se 2.07 2.76 -0.67", "Se 0.00 5.11 1.61", "Se -4.15 0.42 1.38", "Se 4.16 0.42 1.38"]}], "lowest_neutral_shapes_of_the_search": [{"method": "r²SCAN+rVV10, roughly, in the small cell", "above_the_lowest_eV": 0.0, "net_spin_μB": 1, "structure": "One Sn lies 1.39 Å inwards and 0.38 Å sideways from a site of Sn, with 2 Se at 2.56 and 2.90 Å, 1 Y at 2.85 Å and 1 Sn at 3.06 Å. From it, that site's other neighbours are 2 Se at 3.92 and 4.13 Å. One Se lies 1.07 Å outwards and 0.72 Å sideways from a site of Se, with 3 Sn at 2.56, 2.79 and 2.82 Å. One Y lies 0.05 Å beyond the sheet's outer plane of atoms, in a hollow, with 3 Se at 2.70, 2.72 and 2.89 Å and 4 Sn at 2.85, 3.10 and 3.36 (×2) Å. Those two sites are 2.70 Å apart. Of the host's atoms, these have drawn together: Se–Sn from 3.36 to 2.79 Å, Se–Sn from 3.36 to 2.81 Å and Se–Sn from 3.36 to 2.86 Å. Of the host's atoms, these have drawn apart: Se–Sn from 2.81 to 3.27 Å, Se–Sn from 2.81 to 3.41 Å and Se–Sn from 2.81 to 3.56 Å. The sheet bends by 0.5 Å across the cell."}, {"method": "r²SCAN+rVV10, roughly, in the small cell", "above_the_lowest_eV": 0.29, "net_spin_μB": 1, "structure": "One Y lies 1.20 Å beyond the sheet's outer plane of atoms, with 2 Se at 2.70 and 2.72 Å and 2 Sn at 3.03 and 3.13 Å. Of the host's atoms, these have drawn together: Se–Sn from 3.36 to 2.67 Å, Se–Sn from 3.36 to 2.72 Å, Se–Sn from 3.36 to 2.78 Å (×2), Se–Sn from 3.36 to 2.89 Å and Se–Sn from 3.36 to 2.91 Å, among others. Of the host's atoms, these have drawn apart: Se–Sn from 2.81 to 3.27 Å, Se–Sn from 2.81 to 3.31 Å, Se–Sn from 2.81 to 3.35 Å, Se–Sn from 2.81 to 3.38 Å and Se–Sn from 2.81 to 3.54 Å, among others. The sheet bends by 0.3 Å across the cell."}, {"method": "r²SCAN+rVV10, roughly, in the small cell", "above_the_lowest_eV": 0.63, "net_spin_μB": 1, "structure": "One Sn lies 0.26 Å outwards and 1.22 Å sideways from a site of Sn, with 3 Se at 2.71, 2.77 and 2.99 Å, 1 Sn at 2.99 Å and 1 Y at 3.13 Å. From it, that site's other neighbours are 1 Se at 4.08 Å. One Y lies 1.49 Å beyond the sheet's outer plane of atoms, with 2 Se at 2.65 and 2.72 Å and 2 Sn at 2.98 and 3.13 Å. Of the host's atoms, these have drawn apart: Se–Sn from 2.81 to 3.54 Å. The sheet bends by 0.2 Å across the cell."}, {"method": "r²SCAN+rVV10, roughly, in the small cell", "above_the_lowest_eV": 0.91, "net_spin_μB": 3, "structure": "One Y lies 1.42 Å beyond the sheet's outer plane of atoms, with 2 Se at 2.74 and 2.79 Å and 2 Sn at 2.99 and 3.01 Å. Of the host's atoms, these have drawn together: Se–Sn from 3.36 to 2.91 Å and Se–Sn from 3.36 to 2.92 Å. Of the host's atoms, these have drawn apart: Se–Sn from 2.81 to 3.51 Å and Se–Sn from 2.81 to 3.55 Å."}], "the_same_neutral_atoms_as_another_defect": {"lower_by_eV": {"HSE06": 2.36, "r²SCAN+rVV10": 2.4}, "method": "HSE06", "net_spin_μB": 1, "structure": "One Sn lies 1.28 Å beyond the sheet's outer plane of atoms, with 1 Se at 2.76 Å and 2 Sn at 2.98 and 3.16 Å. One Y lies 0.43 Å inwards and 0.08 Å sideways from a site of Sn, with 5 Se at 2.69, 2.77 and 2.82 (×3) Å and 3 Sn at 3.78, 3.80 and 3.93 Å. Of the host's atoms, these have drawn together: Sn–Sn from 4.20 to 3.09 Å. Of the host's atoms, these have drawn apart: Se–Sn from 2.82 to 3.74 Å, Se–Sn from 2.82 to 3.80 Å and Se–Sn from 2.82 to 3.96 Å. The sheet bends by 0.3 Å across the cell."}, "run_times": ["r²SCAN+rVV10 single point in our DFT code (48 atoms): 23 s on 4 vCPUs (AMD EPYC).", "r²SCAN+rVV10 rough relaxations of the search, up to eight in turn, in our DFT code, 21 runs (49 atoms): 121 to 12,125 s each on 4 vCPUs (AMD EPYC 9755).", "relaxations with a learned potential, and not DFT (49 atoms): 9 s on one shared H100.", "r²SCAN+rVV10 single point in our DFT code, 6 runs (100 to 101 atoms): 43 to 249 s each on 16 vCPUs (AMD EPYC, AMD EPYC 9755).", "r²SCAN+rVV10 relaxation in our DFT code, 13 runs (101 atoms): 267 to 847 s each on 16 vCPUs (AMD EPYC 9755, Intel Xeon 6975P-C).", "HSE06 single point in our DFT code (100 atoms): 12 s on one H200.", "HSE06 relaxation in our DFT code, 16 runs (101 atoms): 16 to 59 s each on one H100.", "r²SCAN+rVV10 rough relaxations of the search, up to eight in turn, in our DFT code, in which at least one calculation stopped for want of memory (49 atoms): 12,304 s on 4 vCPUs (AMD EPYC 9755).", "r²SCAN+rVV10 rough relaxations of the search, up to eight in turn, in our DFT code (49 atoms): 547 s on 16 vCPUs (AMD EPYC 9755).", "r²SCAN+rVV10 search for a lower electronic state in our DFT code, 5 runs (101 atoms): 390 to 801 s each on 16 vCPUs (AMD EPYC 9755).", "HSE06 search for a lower electronic state in our DFT code, 7 runs (101 atoms): 34 to 41 s each on one H100.", "screened hybrid single point in our DFT code (100 atoms): 36 s on one H200.", "screened hybrid single point with a search for a lower electronic state in our DFT code, 4 runs (101 atoms): 49 to 132 s each on one H100.", "rev-vdW-DF2 single point in our DFT code (100 atoms): 33 s on 16 vCPUs (AMD EPYC).", "rev-vdW-DF2 relaxation with a search for a lower electronic state in our DFT code, 4 runs (101 atoms): 352 to 1,233 s each on 16 vCPUs (AMD EPYC 9755).", "r²SCAN+rVV10 spin–orbit single point in our DFT code (100 atoms): 15 s on one H200.", "r²SCAN+rVV10 spin–orbit single point with a search for a lower electronic state in our DFT code, 4 runs (101 atoms): 19 to 38 s each on one H100."]}